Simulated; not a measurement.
{"formula": "Cu2GeSe3", "space_group": "Imm2", "property": "dilute substitutional solute", "of": {"solute": "As"}, "method": {"name": "r²SCAN supercell, relaxed in a fixed cell and corrected for its strain", "program": "dft", "known_error": "In pure non-magnetic metals, plain r²SCAN missed 22 measured heats of solution by 0.13 eV on average and up to 0.5, 32 changes of volume by 0.6 Å³ and up to 3.8, with transition metals' the worst, and 18 bindings with a vacancy by 0.07 eV and up to 0.2, and all three heats at saturation were 0.3 to 0.7 eV too high; no compound was checked."}, "notes": ["One atom of As took the place of one of Se or Ge or Cu in a supercell of 48 atoms that repeats every 9.7 Å, and the atoms were relaxed in the fixed cell. Each of four unlike sites was calculated.", "An element's sites are numbered in the order in which the structure lists them.", "The remaining notes are on the crystal's structure and ground state.", "r²SCAN puts Cu's and Ag's filled d levels too high, so such a compound's gap is typically 0.6 to 1.1 eV too narrow, and can close."], "values": {"replaces": "Se", "site": ["Se", "2b", 0, 0.5, 0.255], "heat_of_solution_from_its_element_eV": -0.13, "chemical_potential_of_the_replaced_atom_for_that_heat_from_its_element_eV": -0.48, "heat_of_solution_at_saturation_eV": 0.03, "change_of_volume_Å3_per_solute_atom": -3.3}, "structure": {"cell": {"a": 3.986, "b": 11.727, "c": 5.537}, "sites": [["Cu", "4d", 0, 0.3327, 0], ["Ge", "2a", 0, 0, 0.0293], ["Se", "2b", 0, 0.5, 0.255], ["Se", "4d", 0, 0.1699, 0.2629]], "relaxed_in": "r²SCAN", "starting_structure": "a calculated one from the Materials Project"}, "ground_state": {"method": "r²SCAN", "program": "dft", "energy_above_hull_meV_per_atom": 12, "magnetic_order": "none"}, "notes_on_the_results": {"notes": ["Its heat of solution on Se1 is −0.13 eV, counted from black As (space group Cmce, not its usual form), so dissolving it gives off heat. That is for the growth of the host that favours the solute most, with a chemical potential, counted from the element at 0 K, of −0.48 eV for Se, in equilibrium with elemental Ge and solid GeSe₂ from the Materials Project. The heat would be 0.41 eV on Se2, 0.83 eV on Ge and 2.05 eV on Cu, in the growth that favours each. At saturation the heat on Se1 is 0.03 eV, with chemical potentials, counted from the elements at 0 K, of −0.16 eV for As and −0.48 eV for Se, in equilibrium with solid GeSe₂ from the Materials Project and solid GeAsSe from the Materials Project. With little or no cost even then, it may dissolve far beyond the dilute limit, or form a compound that isn't listed.", "With the As on Se1, relaxing moves the nearest atoms: 2 Cu by 0.01 Å inwards; 2 Ge by 0.12 Å inwards. The As ends 0.10 Å off the site, and as nearest neighbours has 2 Cu at 2.34 Å and 2 Ge at 2.45 Å. By the cell's stress and the host's bulk modulus, each atom of As would shrink the crystal by 3.3 Å³, or 15% of a mean atom's volume. This state has no moments, and no run started with one on the solute.", "On Se2 the As would change the volume by −1.6 Å³, and has 3 Cu at 2.33 Å and 1 Ge at 2.36 Å. On Ge it would change the volume by +4.1 Å³, and has 4 Se at 2.44 to 2.69 Å. On Cu it would change the volume by +17.5 Å³, ends 0.77 Å off the site, and has 1 Cu at 2.39 Å and 2 Se at 2.46 Å.", "No site between the atoms was calculated. Each cell was relaxed again after the As had been pushed 0.3 Å off its place, so that no symmetry could hold it. That gained no more than 0.02 eV. A lower form may still have been missed. Zero-point motion and the entropy of vibrations are left out."]}, "run_times": {"this_property": ["Choice of a supercell: 2 s on 16 vCPUs (Intel Xeon).", "r²SCAN single point (6 atoms, 1,152 k-points): 34 s on 16 vCPUs (AMD EPYC).", "r²SCAN single point, 10 runs: from 32 s (6 atoms, 1,152 k-points) to 2.6 min (48 atoms, 144 k-points) on 16 vCPUs (AMD EPYC), summing to 14 min.", "r²SCAN relaxation in a fixed cell, 12 runs (48 atoms, 16 k-points): from 36 s (4 steps) to 1.7 min (6 steps) on 16 vCPUs (AMD EPYC), summing to 13 min.", "Together these used 7.5 vCPU-hours.", "Its runs, timed or not, include those on the perfect crystal, but not any shared ones behind its elements' energies and its competing phases."]}}